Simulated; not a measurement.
{"formula": "Y2Mo4Ga3C3", "space_group": "C2/c", "property": "Bader charges", "method": {"name": "r²SCAN, with Bader's analysis of the density", "program": "our DFT code", "known_error": "In our tests on over 100 crystals, our DFT code's and VASP's mean charges of an element differed by 0.01 e in the median, and by about 0.3 e at most, in perchlorates, where our DFT code's match a calculation with all the electrons."}, "notes": ["Sites are numbered by element in the order of the structure's list, and are given only where an element's atoms differ by 0.05 e or more.", "A Bader charge is not an oxidation state: in a salt it's usually smaller, and in an alloy it also counts how the atoms share the space.", "Our own script averages the atoms' charges, and gives any maximum of the density on a bond between two like atoms of a non-metal or metalloid to those atoms.", "Electrons between the atoms, as in an electride, count as an atom's unless the density has a maximum there."], "values": {"mean_charges_e": {"Y": 1.64, "Mo": 0.83, "Ga": -0.63, "C": -1.57}, "charges_of_unlike_sites_e": {"C1": -1.61, "C2": -1.55}, "mean_basin_volumes_Å3": {"Y": 14.4, "Mo": 14.6, "Ga": 19.3, "C": 10.9}}, "structure": {"cell": {"a": 9.527, "b": 5.516, "c": 13.956, "beta": 103.99}, "sites": [["Y", "8f", 0.0379, 0.0804, 0.8811], ["Mo", "8f", 0.111, 0.4044, 0.0769], ["Mo", "8f", 0.2285, 0.4241, 0.4231], ["Ga", "4e", 0, 0.426, 0.25], ["Ga", "8f", 0.2454, 0.1568, 0.2517], ["C", "4c", 0.25, 0.25, 0], ["C", "8f", 0.0869, 0.2602, 0.4999]], "relaxed_in": "r²SCAN", "starting_structure": "a calculated one from the Open Quantum Materials Database"}, "ground_state": {"method": "r²SCAN", "program": "our DFT code", "energy_above_hull_meV_per_atom": 0, "magnetic_order": "none"}, "run_times": {"this_property": ["Our DFT code, r²SCAN single point with Bader charges (24 atoms, 300 k-points): 83 s on 16 vCPUs (Intel Xeon)."]}}